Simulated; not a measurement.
{"formula": "NaBaP", "space_group": "P-62m", "property": "spin–orbit splittings at the band edges", "method": {"name": "r²SCAN with spin–orbit coupling", "program": "dft", "known_error": "In our tests on 11 semiconductors with no atom heavier than tellurium, r²SCAN's split-off energies were typically 5% under the measured ones (in Carrier and Wei, arXiv:cond-mat/0403409), while its gaps are usually too narrow, and its spin splittings have had only one test against measurement (Sakano et al., arXiv:1205.3005)."}, "notes": ["The bands, and so the gap, were made self-consistent with spin–orbit coupling, with no atom moved.", "The remaining notes are on the crystal's structure and ground state.", "The gap in r²SCAN+rVV10 is typically 20 to 30% too narrow, by our tests."], "structure": {"cell": {"a": 7.902, "c": 4.67}, "sites": [["Na", "3f", 0.2417, 0, 0], ["Ba", "3g", 0.5859, 0, 0.5], ["P", "1b", 0, 0, 0.5], ["P", "2c", "1/3", "2/3", 0]], "relaxed_in": "r²SCAN+rVV10", "starting_structure": "a measured one from the Crystallography Open Database"}, "values": {"r²SCAN_gap_without_the_coupling_eV": 1.24, "r²SCAN_gap_with_the_coupling_eV": 1.24, "valence_top_at": "Γ", "conduction_bottom_at": "Γ", "valence_spin_splitting_meV": 0, "valence_spin_splitting_coefficient_α_eV_Å": "under 0.05", "conduction_spin_splitting_meV": 0, "conduction_spin_splitting_coefficient_α_eV_Å": "under 0.05"}, "ground_state": {"method": "r²SCAN+rVV10", "program": "dft", "energy_above_hull_meV_per_atom": 0, "magnetic_order": "none"}, "notes_on_the_results": {"notes": ["Without the coupling, neither edge is a threefold level that lies clear of the other bands, so no split-off energy is given.", "Spins at the valence edge: the band's two branches lie within 1 meV of each other. Near Γ they have no splitting that is linear in k, or one with a coefficient under 0.05 eV Å.", "Spins at the conduction edge: the band's two branches lie within 1 meV of each other. Near Γ they have no splitting that is linear in k, or one with a coefficient under 0.05 eV Å."]}, "run_times": {"this_property": ["r²SCAN single point, 2 runs (9 atoms): 6 s (45 k-points) and 11 s (200 k-points) on 4 vCPUs (AMD EPYC).", "r²SCAN single point with band energies, 2 runs (9 atoms, 45 k-points): 8 s (bands at 3 k-points) and 15 s (bands at 52 k-points) on 4 vCPUs (AMD EPYC).", "r²SCAN+SOC single point with band energies (9 atoms, 45 k-points, with a search for the band edges over many further k-points): 15 s on 16 vCPUs (AMD EPYC).", "Together these used 6.7 vCPU-minutes."]}}